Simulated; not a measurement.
{"formula": "Ba2LaAlTe5", "space_group": "Cmc2_1", "property": "electric field gradients and quadrupole couplings", "method": {"name": "r²SCAN+rVV10", "program": "dft", "known_error": "In our tests on 74 crystals, 83 quadrupole couplings of various elements lay typically 10% from the measured ones, and within 25% four times in five, though small ones can be far off."}, "notes": ["The gradients are for atoms at rest. Vzz is the tensor's principal value of largest size. A coupling is the size of eQVzz/h, for the isotope's tabulated quadrupole moment Q (Stone, IAEA, INDC(NDS)-0833, 2021). A site's number counts its element's sites in the structure's order.", "Spin–orbit coupling is left out, which can move the gradients at and beside Te. In our tests it moved some heavy elements' by next to nothing, and Bi's in Bi₂Se₃ by over half.", "The remaining notes are on the crystal's structure and ground state.", "The gap in r²SCAN+rVV10 is typically 20 to 30% too narrow, by our tests.", "With spin–orbit coupling a gap in r²SCAN+rVV10 is usually too narrow, so it needn't be nearer the real one than the gap without."], "values": {"sites": {"Ba1": {"Vzz_1e21_V_per_m2": 3.63, "asymmetry": 0.46, "isotope": "137Ba", "quadrupole_coupling_size_MHz": 20.7, "highest_NQR_line_MHz": 10.7}, "Ba2": {"Vzz_1e21_V_per_m2": 5.74, "asymmetry": 0.72, "isotope": "137Ba", "quadrupole_coupling_size_MHz": 32.8, "highest_NQR_line_MHz": 17.7}, "La": {"Vzz_1e21_V_per_m2": 0.92, "asymmetry": 0.57, "isotope": "139La", "quadrupole_coupling_size_MHz": 4.59, "highest_NQR_line_MHz": 0.95}, "Al": {"Vzz_1e21_V_per_m2": -1.44, "asymmetry": 0.19, "Vzz_axis": "towards a neighbouring Te", "isotope": "27Al", "quadrupole_coupling_size_MHz": 5.1, "highest_NQR_line_MHz": 1.52}, "Te1": {"Vzz_1e21_V_per_m2": 31.4, "asymmetry": 0.77}, "Te2": {"Vzz_1e21_V_per_m2": -0.83, "asymmetry": 0.42}, "Te3": {"Vzz_1e21_V_per_m2": 21.9, "asymmetry": 0.01}, "Te4": {"Vzz_1e21_V_per_m2": 4.84, "asymmetry": 0.55}, "Te5": {"Vzz_1e21_V_per_m2": 27.6, "asymmetry": 0.1}}}, "structure": {"cell": {"a": 4.556, "b": 20.293, "c": 14.33}, "sites": [["Ba", "4a", 0, 0.1202, 0], ["Ba", "4a", 0, 0.1218, 0.3522], ["La", "4a", 0, 0.2001, 0.6579], ["Al", "4a", 0, 0.442, 0.268], ["Te", "4a", 0, 0.0348, 0.6665], ["Te", "4a", 0, 0.299, 0.0056], ["Te", "4a", 0, 0.3159, 0.3202], ["Te", "4a", 0, 0.3533, 0.6757], ["Te", "4a", 0, 0.4977, 0.9256]], "relaxed_in": "r²SCAN+rVV10", "starting_structure": "a calculated one from the Alexandria database"}, "ground_state": {"method": "r²SCAN+rVV10", "program": "dft", "energy_above_hull_meV_per_atom": 14, "magnetic_order": "none"}, "notes_on_the_results": {"notes": ["By Löwdin's projections, Al's p orbital along the axis of Vzz holds 0.64 electrons, and the two across it 0.60 each on average. These counts move charge from anions to cations, so they compare only between sites with like neighbours, and to about 0.03 electron. In our tests an imbalance of under 0.2 electron followed the gradient poorly."]}, "run_times": {"this_property": ["r²SCAN+rVV10 single point with electric field gradients (18 atoms, 81 k-points): 32 s on 16 vCPUs (AMD EPYC).", "r²SCAN+rVV10 single point (18 atoms, 81 k-points): 43 s on 16 vCPUs (AMD EPYC).", "Together these used 20 vCPU-minutes."]}}